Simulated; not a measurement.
{"formula": "Cs3Cu2F7", "space_group": "I4/mmm", "property": "relaxed structure and formation energy", "method": {"name": "r²SCAN", "program": "dft", "known_error": "On oxides and halides in our tests, it missed measured formation enthalpies by 0.07 eV per atom and volumes by 1% on average. Its competing phases and elements may have used any of our builds. Put on one zero, their energies agreed within 0.13 meV per atom in nine of ten, but about one magnetic run in fifty ended in another state."}, "notes": ["A learned potential took the relaxation's first steps, and DFT finished it. No distortion of lower symmetry was looked for, except any that an order of spins or orbitals brings, so the crystal may be unstable against one.", "The hull is built from a list of measured and predicted phases of these elements, in the same method. Most of those were relaxed by a learned potential and then loosely by DFT, which in a few left the potential's cell as it was.", "In our tests the cohesive energies of 22 transition metals missed by 0.4 eV per atom on average, and a compound carries its elements' errors in proportion.", "The states at the Fermi level are averaged over about 0.1 eV.", "A label such as Cs1 counts that element's sites, in the structure's order.", "The formation energy is relative to bcc Cs, fcc Cu and F₂ molecules.", "Our list of phases has no other structure of this formula, so none was compared.", "Without a U, r²SCAN can turn an insulating oxide or halide with moments into a metal.", "r²SCAN can give a metal moments that are too large, or that the real one lacks, and can choose the wrong order."], "caution": "Some of these results are doubtful; see the notes after them.", "values": {"formation_energy_eV_per_atom": -2.413, "energy_above_hull_meV_per_atom": 53, "cohesive_energy_eV_per_atom": 3.74, "band_gap_eV": 0.0, "states_at_fermi_level_per_eV_per_atom": 0.14, "unenhanced_sommerfeld_coefficient_mJ_per_K2_per_mol_of_atoms": 0.33, "density_g_per_cm3": 5.3, "volume_Å3_per_atom": 17.19, "magnetic_order": "antiferromagnetic", "kind_of_order_is_decided_in_this_method": true, "net_moment_μB_per_formula_unit": 0.0, "dimensions_of_bonding": 3, "is_polar": false, "nearest_neighbours_Å": {"Cu–F": 1.89, "Cs–F": 2.96}, "neighbours": {"Cs1": "12 F (8 at 2.97 and 4 at 3.05 Å) [CsF₁₂ cuboctahedron]", "Cs2": "9 F (4 at 2.96, 4 at 3.06 and 1 at 3.16 Å)", "Cu": "6 F (1 at 1.89, 1 at 1.98 and 4 at 2.16 Å) [CuF₆ octahedron, uneven bonds]", "F1": "2 Cu at 1.98 Å (180° apart) and 4 Cs at 3.05 Å", "F2": "1 Cu at 1.89 Å and 5 Cs (4 at 3.06 and 1 at 3.16 Å)", "F3": "2 Cu at 2.16 Å (177° apart) and 4 Cs (2 at 2.96 and 2 at 2.97 Å)"}, "shortest_distances_of_other_pairs_Å": {"Cs–Cu": 3.63, "Cu–Cu": 3.95}, "lowest_mixture_of_other_formulas": [{"formula": "Cs2CuF4", "space_group": "Cmce", "share_of_atoms": 0.583, "formation_energy_eV_per_atom": -2.546, "structure_is_by_analogy": true}, {"formula": "CsCuF3", "space_group": "I4/mcm", "share_of_atoms": 0.417, "formation_energy_eV_per_atom": -2.352, "structure_is_by_analogy": true}], "energy_above_that_mixture_meV_per_atom": 53}, "structure": {"cell": {"a": 4.314, "c": 22.168}, "sites": [["Cs", "2a", 0, 0, 0], ["Cs", "4e", 0, 0, 0.1834], ["Cu", "4e", 0, 0, 0.4109], ["F", "2b", 0, 0, 0.5], ["F", "4e", 0, 0, 0.3258], ["F", "8g", 0, 0.5, 0.0918]], "relaxed_in": "r²SCAN", "before_relaxation": {"source": "a calculated one from the Alexandria database", "space_group": "I4/mmm", "cell": {"a": 4.314, "c": 22.925}, "sites": [["Cs", "2a", 0, 0, 0], ["Cs", "4e", 0, 0, 0.1839], ["Cu", "4e", 0, 0, 0.4097], ["F", "2b", 0, 0, 0.5], ["F", "4e", 0, 0, 0.3235], ["F", "8g", 0, 0.5, 0.0923]]}}, "notes_on_the_results": {"notes": ["Through its 6 F, Cu shares corners with 5 Cu (Cu–F–Cu 177 to 180°). That count leaves out Cs.", "The relaxed crystal is itself among the listed phases, one built by analogy.", "The Cu ions lie on a symmetry axis and, by a rough count from the net moment, may have their d level partly filled, and no run started from a Jahn–Teller distortion that alternates from ion to ion. So r²SCAN could have missed a gap that needs such a distortion, or an order of the orbitals or charges.", "It has no gap, as the valence and conduction bands overlap, by at least 0.21 eV."]}, "run_times": {"relaxation_and_ground_state": ["The learned potential PET-MAD, first guess at the structure, which DFT may not use (12 atoms): 16 s on 4 vCPUs (AMD EPYC).", "r²SCAN single point, 8 runs: from 8 s (12 atoms, 100 k-points, light settings) to 28 s (24 atoms, 50 k-points, spin-polarised, light settings) on 4 vCPUs (Intel Xeon), summing to 2.3 min.", "r²SCAN single point, 8 runs (spin-polarised): from 5 s (24 atoms, 64 k-points, light settings) to 32 s (24 atoms, 288 k-points) on 16 vCPUs, summing to 2.1 min.", "r²SCAN relaxation, 3 runs (spin-polarised): from 16 s (12 atoms, 243 k-points, 4 steps) to 27 s (12 atoms, 243 k-points, 8 steps) on 16 vCPUs (Intel Xeon), summing to 62 s.", "r²SCAN single point with band energies, 3 runs (12 atoms, 576 k-points, spin-polarised): from 32 s (bands at 13 k-points) to 49 s (bands at 127 k-points) on 16 vCPUs (Intel Xeon), summing to 1.9 min.", "Together these used 91 vCPU-minutes."]}}